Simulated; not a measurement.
{"material": "amorphous SiO₂/largely crystalline HfO₂ with an oxide layer of 75% Sc and 25% C", "family": "dipole layers between amorphous silica and largely crystalline hafnia", "design": {"dopant": "Sc", "codopant": "C", "share": 25}, "added_cations_1e14_per_cm2": {"C": 1.81, "Sc": 5.44}, "method": "Learned potentials made this structure. NEP89 quenched the two films, and PET-MAD relaxed them, and then, with every mass set to 25 u, melted the middle of the stack at 5000 K, held it at 3200 K for 4.5 ps, cooled it to 1400 K in 9 ps and then to 100 K, and relaxed it. r²SCAN at 500 eV (PAW, Γ point, dipole correction) then relaxed it for up to 12 steps, towards 0.12 eV/Å. Atoms tagged 0 stayed where the potentials put them, and those tagged 2 moved as one body. The undoped stacks' and crystalline oxides' values were calculated beforehand in the DFT code, with the same PAW files. A threshold shift is the vacuum step of a blank, which is the same stack with a layer of HfO₂, less this stack's. In trials with C alone, no chain of bonds joined the silica to the hafnia in 12 of 16 cells. The shift of such a cell is that of two separate faces with the oxide between them, and not of a bonded gate stack. About half of the carbon was free CO₂.", "check_against_measurements": "This method missed its check: for six elements, differences between mean shifts were 0.32 V off, where 0.25 was allowed and predicting no change gives 0.44. That supports a large change's direction, and not its size. The other quantities are unchecked. No measured shift was compared for C. Measured with Sc alone, in other stacks: −0.05 V for a whole film of its oxide, with fixed charge taken out (Adachi et al., ECS Transactions 11(4), 157, 2007).", "limits": "There is no silicon channel, gate metal or fixed charge, and the layer was put at the interface by hand. The potentials have no explicit long-range electrostatics. PET-MAD's energies favour large dipoles more than r²SCAN's do, so it probably exaggerates differences between layers. The slab's free faces can set its gap. The melt's height is fixed by an assumed volume for each oxide, which the added thickness mostly repeats.", "note": "This is one small glass. Its step scatters from glass to glass by 0.6 to 1.2 V, depending on the layer, so only the mean of many is a prediction. A state's shares are as the DFT code divides it among the atoms, and another division would give other shares.", "zero_of_the_shifts": "The blank only adds HfO₂ to HfO₂, which should shift nothing, yet its vacuum step lies 0.26 ± 0.05 V from that of the stack with no layer, for an unknown cause. So the zero of these shifts is unsure by about that much, and those from the blank were mostly more negative than the measured ones. This layer's mean shift is negative from the blank and positive from the stack with no layer, so the calculation doesn't show which way it moves a threshold.", "threshold_shift_of_all_cells_V": {"mean": -0.112, "standard_error": 0.085, "cells": 128, "mean_from_the_stack_with_no_layer": 0.152}, "r2SCAN": {"vacuum_step_hafnia_less_silica_eV": -0.705, "slab_gap_eV": 3.835, "highest_filled_state_shares": {"O": 0.95, "Si": 0.0, "Hf": 0.05, "Sc": 0.0, "C": 0.0}, "lowest_empty_state_shares": {"O": 0.27, "Si": 0.0, "Hf": 0.09, "Sc": 0.63, "C": 0.01}, "threshold_shift_V": -0.855, "largest_force_left_eV_per_angstrom": 0.078, "dopants": {"C": {"effective_coordination_number": 2.92, "oxygen_bond_angstrom": 1.284, "share_of_its_oxygens_on_Si": 0.0, "share_of_its_oxygens_on_Hf": 0.5}, "Sc": {"effective_coordination_number": 4.46, "oxygen_bond_angstrom": 2.045, "share_of_its_oxygens_on_Si": 0.29, "share_of_its_oxygens_on_Hf": 0.67}}, "Si_O_Si_bridges": 44, "oxygens_on_one_Si": 8, "O_O_bonds": 0}, "structure_from_the_learned_potentials": {"cell_angstrom": [10.5, 10.5, 29.0], "elements": "O O Si O O O O Si Si O O Si O O O Si O O Si Si Si O O Si O O O Si O O Si Si O O O O O Si Si O O O Si Si O O Si O O Si O O O O O O O O O Si O Si Si O O O O Si Si O O Si O Hf O Hf O Hf Hf O O Hf Hf O O O O Hf O O O O O O O Hf O Hf O Hf O Hf O O Hf O O Hf O O O Hf O Hf O O O O O Hf O O O Hf O O O O Hf Hf O Hf Hf Hf O O O Hf O O O O O Hf O O Sc O O Sc Sc Sc O O O O C C Sc O O O O Sc O", "tags": "011101000101001110010010000011001100010010101110111010100001101011110111112211121121222211222112111112122111222222221111121112121221121222211222111111111111111111111", "positions_angstrom": [[2.293, 9.936, 7.202], [7.771, 0.521, 10.087], [3.776, 6.937, 11.113], [2.621, 5.928, 10.522], [10.026, 10.475, 7.408], [0.75, 5.819, 12.517], [7.614, 9.796, 6.099], [3.198, 8.731, 6.608], [0.568, 2.601, 8.675], [4.43, 9.73, 12.758], [9.346, 1.275, 5.311], [3.939, 9.917, 11.219], [1.461, 1.271, 8.683], [9.196, 4.045, 5.442], [5.426, 4.055, 12.494], [6.487, 6.149, 9.793], [7.148, 8.721, 12.925], [6.15, 9.936, 8.254], [1.002, 10.329, 8.102], [6.841, 4.758, 12.255], [3.392, 6.002, 7.484], [3.493, 7.612, 7.761], [6.72, 6.386, 12.691], [0.441, 7.893, 5.808], [5.853, 1.203, 6.293], [0.282, 7.858, 7.449], [1.754, 5.787, 7.551], [6.083, 5.442, 6.75], [7.273, 7.508, 10.331], [5.061, 0.288, 10.466], [0.398, 6.431, 8.26], [9.341, 2.633, 6.231], [7.19, 4.908, 10.623], [3.559, 3.442, 10.784], [2.081, 8.043, 5.536], [0.166, 2.857, 7.133], [4.703, 9.292, 6.126], [2.868, 4.46, 9.762], [6.062, 10.117, 6.638], [10.09, 9.16, 5.226], [2.92, 4.406, 13.18], [6.029, 2.026, 8.753], [1.393, 4.778, 13.631], [9.2, 10.286, 6.002], [1.005, 9.328, 9.361], [1.434, 3.83, 9.309], [1.046, 9.725, 10.913], [9.614, 5.577, 7.664], [1.057, 8.302, 11.709], [3.938, 3.428, 12.372], [9.798, 2.259, 9.66], [6.267, 6.156, 8.193], [3.955, 7.06, 12.725], [4.55, 5.86, 6.283], [2.418, 0.024, 11.306], [10.116, 6.56, 5.296], [7.469, 5.895, 5.976], [5.995, 3.833, 6.754], [8.076, 2.392, 7.211], [6.284, 0.562, 9.436], [3.754, 8.452, 10.534], [9.087, 5.544, 6.087], [9.111, 1.228, 10.745], [3.85, 4.76, 8.454], [1.651, 5.487, 15.095], [3.83, 2.022, 15.792], [5.047, 6.211, 10.474], [0.22, 6.925, 11.486], [6.465, 2.39, 7.236], [8.719, 1.882, 12.129], [0.144, 6.563, 9.874], [7.636, 7.514, 11.91], [6.416, 4.475, 20.004], [8.096, 0.334, 19.572], [4.621, 0.506, 21.764], [8.113, 1.768, 23.343], [0.533, 6.702, 18.324], [1.044, 5.312, 19.512], [3.135, 9.198, 16.733], [6.359, 2.919, 23.772], [4.813, 8.917, 17.99], [5.251, 8.084, 13.818], [9.86, 4.354, 22.241], [8.975, 0.355, 14.901], [4.621, 5.756, 21.759], [9.866, 0.478, 23.717], [1.11, 0.511, 21.76], [4.615, 7.016, 23.34], [1.041, 1.602, 19.033], [5.325, 6.862, 15.427], [9.869, 8.169, 23.77], [8.117, 8.484, 21.957], [4.618, 8.483, 21.952], [2.694, 7.269, 16.581], [3.869, 1.961, 12.97], [4.614, 1.768, 23.343], [6.381, 9.872, 20.19], [4.552, 4.342, 19.113], [7.199, 8.935, 15.942], [9.889, 2.526, 18.022], [6.01, 1.778, 15.418], [1.111, 1.769, 23.342], [8.586, 4.456, 17.844], [1.11, 3.235, 21.95], [1.113, 7.019, 23.337], [2.99, 9.753, 20.129], [9.133, 0.527, 17.55], [2.492, 2.34, 17.593], [6.37, 0.478, 23.715], [4.613, 3.23, 21.948], [2.863, 5.726, 23.702], [9.866, 9.606, 22.244], [8.109, 5.762, 21.76], [2.862, 4.349, 22.238], [8.111, 3.234, 21.952], [1.105, 5.759, 21.757], [3.223, 0.424, 17.843], [0.912, 3.872, 18.128], [6.506, 0.7, 18.16], [6.075, 7.581, 17.283], [2.895, 4.709, 20.096], [2.864, 8.166, 23.768], [4.266, 2.318, 19.08], [4.717, 0.26, 19.354], [9.793, 9.754, 20.073], [6.364, 5.726, 23.716], [9.77, 4.713, 20.146], [6.364, 8.168, 23.774], [0.184, 10.413, 16.099], [6.369, 9.601, 22.246], [8.121, 0.511, 21.762], [1.164, 10.235, 19.509], [8.002, 5.556, 19.607], [6.362, 4.353, 22.243], [7.976, 4.223, 13.212], [9.861, 2.92, 23.77], [2.864, 0.477, 23.71], [8.115, 7.016, 23.344], [2.862, 2.918, 23.768], [3.359, 4.147, 17.435], [7.522, 7.147, 18.591], [1.116, 8.486, 21.946], [9.86, 5.727, 23.712], [2.867, 9.602, 22.243], [1.112, 9.417, 17.634], [2.017, 10.208, 15.214], [0.658, 6.837, 16.354], [8.69, 2.173, 19.528], [9.226, 7.358, 12.097], [3.598, 0.503, 14.192], [7.28, 0.469, 16.398], [9.149, 2.797, 13.766], [0.447, 3.491, 13.686], [5.13, 3.833, 15.497], [5.094, 5.893, 17.847], [4.498, 9.404, 15.218], [8.943, 4.539, 16.57], [5.013, 2.596, 15.576], [3.791, 5.549, 16.05], [0.824, 1.799, 16.489], [9.035, 3.342, 16.054], [10.202, 0.064, 11.191], [9.255, 5.602, 16.018], [8.569, 8.959, 14.48], [10.204, 8.43, 15.433]]}, "structure_after_r2SCAN": {"cell_angstrom": [10.5, 10.5, 29.0], "elements": "O O Si O O O O Si Si O O Si O O O Si O O Si Si Si O O Si O O O Si O O Si Si O O O O O Si Si O O O Si Si O O Si O O Si O O O O O O O O O Si O Si Si O O O O Si Si O O Si O Hf O Hf O Hf Hf O O Hf Hf O O O O Hf O O O O O O O Hf O Hf O Hf O Hf O O Hf O O Hf O O O Hf O Hf O O O O O Hf O O O Hf O O O O Hf Hf O Hf Hf Hf O O O Hf O O O O O Hf O O Sc O O Sc Sc Sc O O O O C C Sc O O O O Sc O", "tags": "011101000101001110010010000011001100010010101110111010100001101011110111112211121121222211222112111112122111222222221111121112121221121222211222111111111111111111111", "positions_angstrom": [[2.293, 9.936, 7.202], [7.757, 0.49, 10.062], [3.784, 6.953, 11.087], [2.642, 5.927, 10.502], [10.026, 10.475, 7.408], [0.771, 5.822, 12.464], [7.614, 9.796, 6.099], [3.198, 8.731, 6.608], [0.568, 2.601, 8.675], [4.455, 9.74, 12.667], [9.346, 1.275, 5.311], [3.903, 9.93, 11.16], [1.461, 1.271, 8.683], [9.196, 4.045, 5.442], [5.515, 4.069, 12.426], [6.509, 6.178, 9.772], [7.159, 8.8, 12.769], [6.15, 9.936, 8.254], [1.002, 10.329, 8.102], [6.914, 4.802, 12.205], [3.392, 6.002, 7.484], [3.493, 7.612, 7.761], [6.75, 6.439, 12.616], [0.441, 7.893, 5.808], [5.853, 1.203, 6.293], [0.282, 7.858, 7.449], [1.754, 5.787, 7.551], [6.083, 5.442, 6.75], [7.315, 7.542, 10.245], [5.008, 0.303, 10.396], [0.398, 6.431, 8.26], [9.341, 2.633, 6.231], [7.242, 4.948, 10.572], [3.633, 3.434, 10.698], [2.081, 8.043, 5.536], [0.166, 2.857, 7.133], [4.703, 9.292, 6.126], [2.871, 4.46, 9.747], [6.062, 10.117, 6.638], [10.09, 9.16, 5.226], [2.995, 4.411, 13.051], [6.029, 2.026, 8.753], [1.462, 4.742, 13.508], [9.2, 10.286, 6.002], [0.98, 9.341, 9.366], [1.428, 3.827, 9.318], [1.016, 9.752, 10.914], [9.614, 5.577, 7.664], [1.041, 8.332, 11.711], [4.035, 3.433, 12.272], [9.783, 2.249, 9.63], [6.267, 6.156, 8.193], [3.977, 7.087, 12.691], [4.55, 5.86, 6.283], [2.39, 0.048, 11.295], [10.116, 6.56, 5.296], [7.469, 5.895, 5.976], [5.995, 3.833, 6.754], [8.076, 2.392, 7.211], [6.27, 0.562, 9.425], [3.701, 8.462, 10.489], [9.087, 5.544, 6.087], [9.076, 1.235, 10.709], [3.85, 4.76, 8.454], [1.707, 5.439, 14.965], [3.885, 2.108, 15.611], [5.074, 6.264, 10.449], [0.231, 6.943, 11.468], [6.465, 2.39, 7.236], [8.625, 1.936, 12.044], [0.148, 6.576, 9.865], [7.656, 7.562, 11.822], [6.461, 4.518, 19.75], [8.125, 0.38, 19.299], [4.641, 0.541, 21.49], [8.133, 1.803, 23.068], [0.543, 6.768, 18.093], [1.06, 5.365, 19.256], [3.143, 9.239, 16.582], [6.379, 2.954, 23.497], [4.81, 8.957, 17.821], [5.311, 8.14, 13.716], [9.879, 4.389, 21.966], [9.035, 0.388, 14.675], [4.64, 5.791, 21.484], [9.886, 0.512, 23.443], [1.129, 0.546, 21.485], [4.635, 7.05, 23.066], [1.068, 1.708, 18.825], [5.396, 6.891, 15.283], [9.888, 8.204, 23.496], [8.136, 8.519, 21.682], [4.637, 8.518, 21.677], [2.71, 7.317, 16.36], [3.98, 1.96, 12.832], [4.633, 1.803, 23.069], [6.407, 9.916, 19.918], [4.582, 4.407, 18.914], [7.244, 8.981, 15.713], [9.922, 2.594, 17.791], [6.042, 1.83, 15.164], [1.13, 1.804, 23.067], [8.579, 4.518, 17.586], [1.13, 3.27, 21.676], [1.132, 7.054, 23.062], [3.006, 9.796, 19.872], [9.158, 0.585, 17.307], [2.526, 2.423, 17.381], [6.389, 0.513, 23.44], [4.632, 3.265, 21.674], [2.882, 5.761, 23.428], [9.885, 9.641, 21.969], [8.128, 5.796, 21.485], [2.881, 4.384, 21.963], [8.13, 3.27, 21.678], [1.124, 5.794, 21.482], [3.237, 0.503, 17.625], [0.928, 3.962, 17.837], [6.524, 0.744, 17.887], [6.099, 7.653, 17.107], [2.889, 4.722, 19.846], [2.883, 8.201, 23.494], [4.3, 2.382, 18.861], [4.739, 0.323, 19.117], [9.816, 9.806, 19.809], [6.383, 5.761, 23.442], [9.794, 4.734, 19.87], [6.383, 8.203, 23.499], [0.234, 10.46, 15.892], [6.388, 9.636, 21.971], [8.141, 0.546, 21.487], [1.186, 10.34, 19.298], [8.033, 5.604, 19.351], [6.381, 4.388, 21.968], [8.092, 4.332, 13.141], [9.88, 2.955, 23.496], [2.883, 0.512, 23.436], [8.134, 7.051, 23.07], [2.882, 2.953, 23.494], [3.404, 4.221, 17.236], [7.575, 7.21, 18.358], [1.135, 8.521, 21.672], [9.879, 5.762, 23.438], [2.886, 9.637, 21.969], [1.136, 9.492, 17.438], [2.069, 10.253, 15.026], [0.692, 6.851, 16.126], [8.694, 2.223, 19.265], [9.236, 7.38, 12.072], [3.677, 0.544, 14.096], [7.323, 0.52, 16.142], [9.208, 2.832, 13.646], [0.543, 3.435, 13.503], [5.216, 3.902, 15.339], [5.095, 5.993, 17.684], [4.561, 9.453, 15.116], [8.964, 4.587, 16.328], [5.073, 2.668, 15.381], [3.836, 5.61, 15.876], [0.857, 1.849, 16.281], [9.059, 3.381, 15.824], [10.172, 0.09, 11.203], [9.307, 5.637, 15.771], [8.647, 8.989, 14.269], [10.269, 8.47, 15.224]]}, "run_times": ["melt and quench of 2 cells with the learned potential PET-MAD, 64 runs (165 atoms): 2,082 to 5,912 s each on 4 vCPUs (AMD EPYC, Intel Xeon).", "r²SCAN relaxation, 128 runs (165 atoms): 123 to 1,053 s each on 16 vCPUs (AMD EPYC, Intel Xeon).", "HSE06 single point, 4 runs (165 atoms): 531 to 640 s each on 16 vCPUs (AMD EPYC, Intel Xeon)."]}